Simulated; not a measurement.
{"formula": "CuCdAlTe3", "space_group": "Cm", "property": "point defect", "of": {"defect": "V on Cu's site"}, "method": {"name": "HSE06 supercell at one k-point, with the atoms held where r²SCAN+rVV10 left them after a search in PBEsol, and corrected for its size", "program": "VASP 6.6.1, with our DFT code for the band gap and the permittivities, our DFT code for the step to the valence-band top, and pydefect 0.10.1 for the correction", "known_error": "Twelve levels of V to Ni in five semiconductors, none an oxide or halide, lay 0.2 eV too near the valence band on average and up to 0.75. Any check of this hybrid's levels against measurement, here or in the notes, used r²SCAN's step from the supercell's highest filled level to the valence-band top. None was repeated with the hybrid's own step, which is used here. That step is calculated in our DFT code, and is taken to be the same in VASP."}, "notes": ["Charges from +4 to −2 were calculated, in a supercell of 48 atoms whose images lie 10.7 Å apart. There, at one mean-value k-point, away from Γ, VASP relaxed 39 defect structures with PBEsol, and then, with r²SCAN+rVV10, the best at each charge that the defect held. A relaxation stops, often at its first step in the second functional, once it is predicted to gain under 4 meV more in the first or 8 meV in the second, and that gain is counted. One that runs out of steps may have up to 50 meV left. The size correction (after Kumagai and Oba) uses a static permittivity of 10.5 to 10.7 by axis.", "Where V has a partly filled d or f shell, its levels are less sure, since its structures and spins come from semilocal functionals, and a hybrid too can misplace such a shell.", "Only the nearest neighbours are listed, so longer bonds may be left out.", "The remaining notes are on the crystal's structure and ground state.", "r²SCAN+rVV10 puts Cu's and Ag's filled d levels too high, so such a compound's gap is typically 0.6 to 1.1 eV too narrow, and can close."], "values": {"host_band_gap_eV": 1.51, "stable_charges": [1, 0], "transition_levels": [{"charges": "+1/0", "above_valence_band_eV": 1.17, "below_conduction_band_eV": 0.34}]}, "structure": {"cell": {"a": 14.451, "b": 4.342, "c": 6.21, "beta": 115.33}, "sites": [["Cu", "2a", 0, 0, 0], ["Cd", "2a", 0.3326, 0, 0.3168], ["Al", "2a", 0.6598, 0, 0.6341], ["Te", "2a", 0.1513, 0, 0.8802], ["Te", "2a", 0.5046, 0, 0.2199], ["Te", "2a", 0.8347, 0, 0.606]], "relaxed_in": "r²SCAN+rVV10", "starting_structure": "a calculated one, made by putting other elements into a structure from the Materials Project or the Crystallography Open Database and relaxing it with the learned potential PET-OMat"}, "ground_state": {"method": "r²SCAN+rVV10", "program": "our DFT code", "energy_above_hull_meV_per_atom": 16, "magnetic_order": "none"}, "notes_on_the_results": {"notes": ["VASP then ran HSE06 on five of the defect's structures and on the perfect cell, with the atoms held. Those are the states that were stable in r²SCAN or might become so, with any other spin that lay lowest in PBEsol but that neither of the two could hold, and the hybrid hasn't tested any other charge. The valence-band top is the perfect cell's highest level, moved by HSE06's own step from its k-point to the true top, and the gap of 1.5 eV is HSE06's by our DFT code. These values leave out spin–orbit coupling, which narrows the ground state's gap by 0.10 eV. The step from the perfect cell's highest filled level to the valence-band top is 0.51 eV, by two HSE06 runs in our DFT code on r²SCAN+rVV10's structures: the perfect supercell at its one k-point, and the crystal's own cell on a k-mesh. Having only one k-point shifts that level, usually downwards through the exact exchange, and counting the step from it cancels that error.", "As the Fermi level rises through the gap, the defect's charge goes from +1 to 0. (+1/0) lies 1.17 eV above the valence-band top and 0.34 eV below the conduction-band bottom. No negative state was found to be stable in the gap.", "Counting from the valence-band top, the study from r²SCAN+rVV10's energies, in the same gap, has (+1/0) at 1.16 eV.", "At a charge of +1, with three unpaired electrons and 94% of the atoms' spin on one V, it has 4 Te at 2.71 to 2.75 Å, where Cu had 4 Te at 2.55 to 2.59 Å. At a charge of 0, with four unpaired electrons and 92% of the atoms' spin on one V, it has 4 Te at 2.69 to 2.72 Å, where Cu had 4 Te at 2.55 to 2.59 Å.", "In HSE06 some of the charge is in a band at a charge of +4, so that state is left out."]}, "run_times": {"this_property": ["Our DFT code, r²SCAN single point, 2 runs (6 atoms): 11 s (48 k-points) and 22 s (243 k-points) on 4 vCPUs (AMD EPYC).", "Our DFT code, r²SCAN single point with band energies, 3 runs (6 atoms): from 10 s (48 k-points, bands at 5 k-points) to 23 s (48 k-points, bands at 110 k-points) on 4 vCPUs (AMD EPYC), summing to 46 s.", "Our DFT code, HSE06 single point with band energies (6 atoms, 72 k-points, bands at 1 k-point): 59 s on 16 vCPUs (AMD EPYC).", "Our DFT code, r²SCAN DFPT Γ-point phonons, permittivity and Born charges with their ground state (6 atoms, 135 k-points, further k-points of its own for the field's response): 52 s on 16 vCPUs (AMD EPYC).", "pydefect, finite-size charge corrections, 42 runs: 2 to 4 s each on 4 vCPUs, summing to 92 s.", "Our DFT code, HSE06 single point of the perfect supercell for the step to the valence-band top (48 atoms, 1 k-point): 47 s on 16 vCPUs (Intel Xeon).", "Our DFT code, HSE06 single point with band edges for the step to the valence-band top (6 atoms, 120 k-points): 40 s on 16 vCPUs (Intel Xeon).", "Its runs, timed or not, include those on the perfect crystal, and the semilocal search for the defect's structures."]}}